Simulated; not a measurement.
{"material": "amorphous Ti₅₅La₂₇Nb₁₈", "nominal_atomic_percent": {"La": 27.0, "Nb": 18.0, "Ti": 55.0}, "how_its_cells_were_made": "The learned potential PET-MAD-S 1.6 cooled 6 melts of about 100 atoms (starting temperature 1400 to 1600 K) at 11 to 13 K/ps, with its pressure corrected to DFT's, to 45% of their starting temperature, and then to 300 K in a few ps. VASP, in r²SCAN at one k-point, without spin, then relaxed each glass's atoms and volume at 0 K. So fast a quench leaves more disorder than a real glass has, and the composition may really crystallise or unmix.", "caution": "Some of these results are doubtful; see the notes after them.", "cell": "Number 2 of 6. One cell's values scatter about the glass's.", "atoms_in_the_cell": {"La": 28, "Nb": 18, "Ti": 56}, "structure": {"method": "A learned potential's quench, relaxed in r²SCAN by VASP.", "cubic_cell_side_angstrom": 13.237, "positions_angstrom": {"La": [[11.12, 0.96, 4.83], [7.95, 2.81, 1.97], [1.21, 5.68, 4.62], [12.95, 5.92, 1.1], [0.15, 9.25, 6.08], [7.93, 9.55, 3.42], [3.6, 5.8, 10.42], [10.11, 12.23, 1.89], [5.32, 6.87, 3.72], [2.5, 9.03, 3.44], [9.51, 11.59, 6.02], [10.41, 8.42, 12.93], [11.53, 12.06, 12.28], [10.94, 2.25, 1.12], [11.38, 8.55, 2.96], [2.9, 7.62, 7.23], [10.03, 8.34, 6.56], [7.08, 6.33, 6.57], [3.17, 7.05, 0.7], [6.31, 3.4, 4.78], [0.55, 8.29, 12.16], [5.06, 4.48, 0.31], [7.4, 6.88, 1.13], [5.59, 9.4, 6.36], [4.24, 4.56, 7.38], [10.95, 9.71, 9.49], [0.03, 11.93, 4.2], [3.46, 3.71, 3.21]], "Nb": [[2.48, 2.53, 6.52], [8.75, 6.07, 4.27], [7.71, 0.58, 4.04], [11.35, 6.14, 5.02], [8.06, 1.65, 9.68], [0.38, 0.17, 1.75], [0.68, 2.98, 1.78], [10.09, 12.79, 9.08], [1.08, 4.66, 7.59], [7.9, 0.31, 12.65], [9.43, 5.5, 12.18], [8.09, 10.38, 0.22], [7.97, 9.77, 8.6], [1.58, 12.53, 12.65], [11.72, 4.07, 3.36], [0.69, 8.42, 9.1], [10.45, 1.93, 7.98], [11.98, 3.72, 6.28]], "Ti": [[6.82, 6.2, 11.48], [8.47, 11.61, 10.85], [0.83, 10.91, 10.47], [6.04, 11.27, 12.1], [3.44, 11.58, 5.38], [6.07, 7.62, 9.4], [7.8, 3.18, 12.08], [7.75, 8.85, 11.17], [5.18, 8.58, 11.97], [0.39, 10.56, 1.05], [6.95, 4.54, 9.46], [2.74, 1.55, 1.04], [9.97, 5.58, 1.94], [0.58, 2.3, 4.61], [3.07, 1.5, 11.59], [2.19, 10.81, 8.1], [3.69, 1.65, 8.9], [5.54, 10.24, 9.56], [6.96, 12.26, 1.76], [12.23, 3.78, 9.23], [5.98, 1.88, 8.03], [5.04, 11.32, 3.45], [1.97, 4.05, 12.59], [12.4, 6.45, 7.83], [5.27, 2.98, 10.8], [11.37, 6.34, 10.4], [4.35, 12.61, 0.48], [11.99, 4.19, 11.91], [5.55, 1.55, 13.22], [10.11, 1.58, 11.3], [9.62, 4.07, 10.01], [8.74, 6.83, 9.44], [7.08, 12.42, 8.56], [5.15, 0.81, 2.82], [1.6, 0.11, 9.42], [12.77, 12.14, 8.05], [6.39, 12.15, 5.74], [8.2, 3.43, 7.44], [0.38, 1.92, 12.38], [2.55, 11.67, 2.14], [3.01, 9.09, 10.19], [4.36, 12.44, 7.84], [3.52, 11.8, 10.6], [4.67, 0.95, 5.62], [8.04, 1.03, 6.54], [2.6, 0.68, 3.75], [9.47, 3.49, 4.9], [0.7, 5.7, 10.32], [3.09, 10.24, 12.99], [12.39, 0.98, 10.07], [1.83, 13.19, 6.5], [13.22, 1.66, 7.58], [5.46, 9.83, 1.26], [1.58, 3.08, 9.91], [5.65, 0.37, 10.65], [10.04, 5.24, 7.37]]}}, "density": {"method": "The volume that VASP's r²SCAN gave after the learned potential's quench.", "known_error": "Against 31 measured amorphous metals it was 3% high on average, and its root-mean-square error in a change was 9%.", "g_per_cm3": 5.9}, "resistivity": {"method": "Calculated by the Kubo–Greenwood formula, in r²SCAN without spin, by our plane-wave PAW DFT code, at 500 eV on a shifted 3×3×3 mesh. The formula's delta function is broadened to a half-width of 0.1 eV at 1/e of its height. The conductivity is averaged over the axes. The structure is VASP's relaxed one, with no thermal motion, so the temperature enters only by the Fermi function. Spin–orbit coupling, localisation beyond the cell, and a real sample's impurities, voids and surfaces are left out.", "known_error": "It narrowly missed our bar on 93 measured amorphous metals with under 40% of Mn, Fe and Co. It was about 10% low on average, and the root-mean-square error of the logarithm was 26% (32% among films), against 53% for one constant. By a split made afterwards, the 71 that are based on transition metals give 21% against 28%, with 83% of clearly different pairs in the right order, where our bar is 85%. All ten that measure over 300 µΩ cm came out at 0.4 to 0.7 of that. Only one of the 93 held nitrogen, and none was a boride or phosphide of an early transition metal.", "cautions": ["Some of these results are doubtful; see the notes after them."], "at_300_k_microohm_cm": 161.0, "at_other_broadenings_microohm_cm": {"0.05 eV": 167.0, "0.2 eV": 157.0, "0.4 eV": 148.0}, "notes_on_the_results": {"cautions": ["In this cell, the program found no broadening at which the conductivity is level at 300 K.", "Among the checked alloys that were calculated at 100 to 200 µΩ cm, one constant did as well as this method (22%), so a small difference from another such alloy may not be real."]}}, "density_of_states": {"method": "Our sums over the same levels, in r²SCAN without spin, by our plane-wave PAW DFT code, each broadened by exp(−x²/s²) with s = 0.15 eV, and counting both spins.", "known_error": "It wasn't checked against measurements. A measured Sommerfeld coefficient is larger than the bare one, by the electrons' coupling to vibrations and spins.", "at_the_fermi_level_per_ev_and_atom": 1.2}, "notes_on_the_results": {"caution": ["Some or all of this alloy's cells have partly unmixed, into domains about as wide as a cell. So the values can depend on the cell's size, and needn't be a uniform glass's."]}, "run_times": ["r²SCAN ground state and Kubo–Greenwood sums in our DFT code (102 atoms): 643 s on 16 vCPUs (AMD EPYC)."]}